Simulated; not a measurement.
{"material": "Au(001) on V₂C(110) (ζ-Fe₂N structure)", "family": "metal films on conducting carbides and nitrides", "design": {"metal": "Au(001)", "substrate": "V2C(110)"}, "interface": "Au(001) on V₂C(110) (ζ-Fe₂N structure)", "metal_structure": "fcc", "model": "A clean film on a clean face, at 0 K. It is strained to a common cell with at least six of its atoms to a layer, and never to a smaller one or a multiple of that, even where the two lattices match, so it usually meets the face at many different sites. The work of adhesion is the work to part them, or twice the metal's surface energy if that is less. The contact angle follows from it by the Young–Dupré equation.", "method": "r²SCAN+rVV10 with PAW at 450 eV, in the DFT code. The learned potential PET-MAD searched for the face's reconstruction and the film's placing, and DFT relaxed the lowest that it found, with the ceramic's lower half held and the film's outer layers rigid. There is no dipole correction. Each material's crystal and surface energy, and an insulator's band edges, were calculated once beforehand, and aren't among this design's timed runs.", "check_against_measurements": {"summary": "The work of adhesion was compared with published wetting, mostly read at second hand (Samsonov 1980, Xiao 1996, Nicholas 1998, Frage 2002, and others). Nearly all is of liquid drops, whose works were divided by 0.78, the median ratio of the liquids' measured tensions to the calculated surface energies. Only six pairs on these crystals were scored, too few for a verdict. Changes between Ag, Cu, Co and Ni on TiN were 0.89 J/m² off, against 1.68 for predicting none. The one change of substrate was 2.7 J/m² off, against a single doubtful angle for Co on ZrN, so the least change is supported only for a change of metal. On TiN and TiC, Ag, Cu, Co and Sn came out 0.5 to 1.2 J/m² too high. Pairs that reacted in the laboratory or were disputed were left out, though some are allowed here, such as Co on TiC. The angle was not scored, and the height is unchecked. Those six are all on the rock salt structure. Two that were found later, Cu on Mo₂C and Ag on Ti₂SnC, were missed by 0.1 and 0.2 J/m². The second was calculated to wet fully, so its value is just twice silver's surface energy. The other structures are unchecked, as are films of Sb, Bi and compounds.", "properties": {"work of adhesion": {"bar": "missed, with an error in a change of 1.30 J/m² where at most 0.45 was allowed, on 4 independent changes where 8 were needed", "least_change_taken_as_resolved": "1.5 J/m²"}}}, "work_of_adhesion_J_per_m2": 2.79, "work_to_part_J_per_m2": 3.29, "work_to_part_before_sides_relax_J_per_m2": 3.91, "work_to_part_by_PET_MAD_J_per_m2": 2.68, "given_back_as_sides_relax_J_per_m2": {"film": 0.36, "ceramic": 0.26}, "contact_angle_degrees": 0, "metal_surface_energy_J_per_m2": 1.39, "ceramic_surface_energy_mean_of_both_faces_J_per_m2": 3.64, "first_layer_above_highest_ceramic_atom_angstrom": 1.75, "first_layer_to_nearest_ceramic_atom": {"Au–V": {"least_angstrom": 2.53, "mean_angstrom": 2.63, "film_atoms": 9, "film_atoms_near_the_least": 9, "near_means_within_angstrom": 0.35}, "Au–C": {"least_angstrom": 2.38, "mean_angstrom": 3.15, "film_atoms": 9, "film_atoms_near_the_least": 2, "near_means_within_angstrom": 0.35}}, "in_the_top_angstrom_of_a_cell_of_the_bare_face": "4 V and 2 C", "area_angstrom2": 72.8, "film_principal_strains": [0.0183, -0.0555], "angle_as_laid_between_film_shortest_in_plane_bond_and_face_shortest_repeat_degrees": 36.1, "k_mesh": [3, 3, 1], "crystals": ["V₂C is indexed in Pbcn, with a = 4.503 Å, b = 5.727 Å, c = 4.994 Å, as DFT relaxed it. It started from the Crystallography Open Database's entry 1533881, which PET-MAD relaxed first."], "structure_relaxed_by_PET_MAD": {"cell_angstrom": [[-7.286, 4.994, 0.0], [-7.286, -4.994, 0.0], [0.0, 0.0, 28.904]], "elements": ["V", "V", "V", "V", "V", "V", "V", "V", "C", "C", "C", "C", "C", "C", "C", "C", "V", "V", "V", "V", "V", "V", "V", "V", "V", "V", "V", "V", "V", "V", "V", "V", "C", "C", "C", "C", "C", "C", "C", "C", "V", "V", "V", "V", "V", "V", "V", "V", "V", "V", "V", "V", "V", "V", "V", "V", "C", "C", "C", "C", "C", "C", "C", "C", "V", "V", "V", "V", "V", "V", "V", "V", "Au", "Au", "Au", "Au", "Au", "Au", "Au", "Au", "Au", "Au", "Au", "Au", "Au", "Au", "Au", "Au", "Au", "Au", "Au", "Au", "Au", "Au", "Au", "Au", "Au", "Au", "Au", "Au", "Au", "Au", "Au", "Au", "Au", "Au", "Au", "Au"], "positions_angstrom": [[-3.346, 2.138, 5.5], [-10.632, 2.138, 5.5], [-6.988, 0.359, 5.5], [-6.988, -4.635, 5.5], [-11.749, -0.462, 6.363], [-4.463, -0.462, 6.363], [-8.106, -2.035, 6.362], [-8.106, 2.958, 6.362], [-6.268, 3.677, 5.989], [-6.268, -1.317, 5.989], [-9.911, -1.181, 5.989], [-2.626, -1.181, 5.989], [-7.427, -3.745, 7.144], [-7.427, 1.249, 7.144], [-3.784, 1.248, 7.144], [-11.07, 1.248, 7.144], [-1.968, 0.386, 7.074], [-9.254, 0.386, 7.074], [-5.611, 2.11, 7.074], [-5.611, -2.884, 7.074], [-10.301, -2.076, 7.968], [-10.301, 2.918, 7.968], [-13.944, -0.422, 7.967], [-6.658, -0.422, 7.967], [-7.798, -2.879, 8.883], [-7.798, 2.115, 8.883], [-4.155, 0.382, 8.883], [-11.441, 0.382, 8.883], [-8.856, -0.379, 9.702], [-1.57, -0.379, 9.702], [-5.213, 2.876, 9.702], [-5.213, -2.118, 9.702], [-7.048, 3.746, 9.756], [-7.048, -1.248, 9.756], [-10.691, -1.248, 9.756], [-3.406, -1.248, 9.756], [-8.2, -3.746, 10.656], [-8.193, 1.239, 10.651], [-4.554, 1.253, 10.656], [-11.838, 1.241, 10.651], [-6.38, 0.368, 10.699], [-13.671, 0.38, 10.684], [-10.026, -2.869, 10.691], [-10.024, 2.114, 10.679], [-11.087, -0.386, 11.56], [-3.791, -0.367, 11.541], [-7.45, -2.12, 11.554], [-7.438, 2.873, 11.527], [-4.994, 2.115, 12.428], [-5.013, -2.813, 12.372], [-1.382, 0.386, 12.424], [-8.672, 0.348, 12.407], [-13.353, -0.353, 13.325], [-6.062, -0.39, 13.354], [-9.72, -2.136, 13.438], [-9.711, 2.849, 13.242], [-11.555, -1.258, 13.348], [-4.225, -1.209, 13.321], [-7.901, -1.277, 13.329], [-7.917, 3.744, 13.283], [-5.456, 1.224, 14.237], [-12.652, 1.302, 14.134], [-9.046, -3.77, 14.268], [-9.09, 1.266, 14.222], [-3.607, 0.429, 14.324], [-10.879, 0.358, 14.335], [-7.268, 2.068, 14.137], [-7.212, -2.906, 14.315], [-8.327, -0.313, 14.964], [-0.895, -0.333, 14.99], [-4.912, 2.864, 15.016], [-4.466, -2.227, 14.968], [-2.739, -0.863, 16.651], [-4.533, 1.192, 17.051], [-6.271, -1.184, 16.436], [-8.121, -3.379, 16.968], [-7.094, 2.818, 16.736], [-8.317, 0.482, 17.41], [-10.229, -1.398, 16.52], [-3.612, -3.418, 17.109], [-13.1, 0.184, 16.259], [-0.125, -0.339, 19.027], [-2.576, 1.284, 19.167], [-4.128, -1.018, 19.104], [-5.685, -3.251, 19.07], [-5.034, 3.064, 19.055], [-6.364, 0.68, 19.27], [-8.041, -1.621, 19.208], [-8.984, 2.459, 19.217], [-10.493, 0.032, 19.312], [-2.02, -0.711, 21.354], [-4.448, 0.954, 21.354], [-6.067, -1.266, 21.354], [-7.686, -3.486, 21.354], [-6.877, 2.618, 21.354], [-8.496, 0.399, 21.354], [-10.115, -1.821, 21.354], [-3.639, -2.931, 21.354], [-12.543, -0.156, 21.354], [0.004, -0.434, 23.404], [-2.424, 1.231, 23.404], [-4.044, -0.989, 23.404], [-5.662, -3.208, 23.404], [-4.853, 2.896, 23.404], [-6.472, 0.676, 23.404], [-8.091, -1.544, 23.404], [-8.9, 2.341, 23.404], [-10.52, 0.121, 23.404]]}, "structure_relaxed_by_DFT": {"cell_angstrom": [[-7.286, 4.994, 0.0], [-7.286, -4.994, 0.0], [0.0, 0.0, 28.904]], "elements": ["V", "V", "V", "V", "V", "V", "V", "V", "C", "C", "C", "C", "C", "C", "C", "C", "V", "V", "V", "V", "V", "V", "V", "V", "V", "V", "V", "V", "V", "V", "V", "V", "C", "C", "C", "C", "C", "C", "C", "C", "V", "V", "V", "V", "V", "V", "V", "V", "V", "V", "V", "V", "V", "V", "V", "V", "C", "C", "C", "C", "C", "C", "C", "C", "V", "V", "V", "V", "V", "V", "V", "V", "Au", "Au", "Au", "Au", "Au", "Au", "Au", "Au", "Au", "Au", "Au", "Au", "Au", "Au", "Au", "Au", "Au", "Au", "Au", "Au", "Au", "Au", "Au", "Au", "Au", "Au", "Au", "Au", "Au", "Au", "Au", "Au", "Au", "Au", "Au", "Au"], "positions_angstrom": [[-3.346, 2.138, 5.5], [-10.632, 2.138, 5.5], [-6.988, 0.359, 5.5], [-6.988, -4.635, 5.5], [-11.749, -0.462, 6.363], [-4.463, -0.462, 6.363], [-8.106, -2.035, 6.362], [-8.106, 2.958, 6.362], [-6.268, 3.677, 5.989], [-6.268, -1.317, 5.989], [-9.911, -1.181, 5.989], [-2.626, -1.181, 5.989], [-7.427, -3.745, 7.144], [-7.427, 1.249, 7.144], [-3.784, 1.248, 7.144], [-11.07, 1.248, 7.144], [-1.968, 0.386, 7.074], [-9.254, 0.386, 7.074], [-5.611, 2.11, 7.074], [-5.611, -2.884, 7.074], [-10.301, -2.076, 7.968], [-10.301, 2.918, 7.968], [-13.944, -0.422, 7.967], [-6.658, -0.422, 7.967], [-7.798, -2.879, 8.883], [-7.798, 2.115, 8.883], [-4.155, 0.382, 8.883], [-11.441, 0.382, 8.883], [-8.856, -0.379, 9.702], [-1.57, -0.379, 9.702], [-5.213, 2.876, 9.702], [-5.213, -2.118, 9.702], [-7.048, 3.746, 9.756], [-7.048, -1.248, 9.756], [-10.691, -1.248, 9.756], [-3.406, -1.248, 9.756], [-8.19, -3.76, 10.647], [-8.185, 1.228, 10.645], [-4.542, 1.266, 10.65], [-11.829, 1.251, 10.647], [-6.362, 0.364, 10.711], [-13.658, 0.379, 10.695], [-10.01, -2.864, 10.705], [-10.012, 2.111, 10.678], [-11.087, -0.38, 11.551], [-3.777, -0.356, 11.522], [-7.429, -2.143, 11.538], [-7.436, 2.856, 11.507], [-5.005, 2.144, 12.407], [-4.993, -2.801, 12.373], [-1.384, 0.36, 12.398], [-8.684, 0.283, 12.366], [-13.361, -0.313, 13.272], [-6.062, -0.352, 13.263], [-9.725, -2.186, 13.349], [-9.717, 2.784, 13.197], [-11.56, -1.252, 13.339], [-4.226, -1.196, 13.282], [-7.895, -1.308, 13.29], [-7.927, 3.713, 13.252], [-5.428, 1.218, 14.22], [-12.629, 1.311, 14.164], [-9.035, -3.789, 14.264], [-9.059, 1.211, 14.184], [-3.607, 0.392, 14.285], [-10.883, 0.327, 14.339], [-7.254, 2.049, 14.09], [-7.234, -2.908, 14.269], [-8.335, -0.378, 14.945], [-0.924, -0.406, 14.957], [-4.962, 2.894, 15.005], [-4.476, -2.154, 14.964], [-2.743, -0.87, 16.654], [-4.642, 1.109, 16.972], [-6.326, -1.277, 16.513], [-8.294, -3.331, 16.831], [-7.118, 2.83, 16.714], [-8.331, 0.496, 17.327], [-10.339, -1.365, 16.589], [-3.584, -3.451, 16.998], [-13.177, 0.257, 16.229], [-0.211, -0.244, 18.858], [-2.653, 1.336, 19.035], [-4.158, -1.016, 19.028], [-5.636, -3.286, 18.936], [-5.115, 3.173, 18.837], [-6.369, 0.721, 19.17], [-8.003, -1.639, 19.088], [-8.986, 2.5, 19.085], [-10.454, 0.033, 19.212], [-2.012, -0.702, 21.186], [-4.44, 0.962, 21.186], [-6.059, -1.257, 21.186], [-7.678, -3.477, 21.186], [-6.869, 2.627, 21.186], [-8.488, 0.407, 21.186], [-10.107, -1.812, 21.186], [-3.631, -2.922, 21.186], [-12.535, -0.148, 21.186], [0.012, -0.425, 23.236], [-2.416, 1.24, 23.236], [-4.035, -0.98, 23.236], [-5.654, -3.2, 23.236], [-4.845, 2.904, 23.236], [-6.464, 0.685, 23.236], [-8.083, -1.535, 23.236], [-8.892, 2.349, 23.236], [-10.511, 0.13, 23.236]]}, "work_of_adhesion_is_capped": "The calculated work to part is larger than the metal's own work of cohesion, so the work of adhesion is the latter. The work to part is the interface's, and a margin of under about 0.1 J/m² doesn't settle which would break first.", "run_times": ["search of a film's placings with PET-MAD (108 atoms): 73 s on 16 vCPUs (AMD EPYC).", "r²SCAN+rVV10 relaxation of a slab, 5 runs (36 to 108 atoms): 50 to 421 s each on 16 vCPUs (AMD EPYC, Intel Xeon)."]}